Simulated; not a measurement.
{"formula": "Y4CoTe", "space_group": "Pnma", "property": "magnetic ground state among collinear orders", "method": {"name": "r²SCAN", "program": "dft", "known_error": "On metals of V to Ni other than oxides and halides in our tests, it told rightly whether a magnet has a net moment or is an antiferromagnet in 82 of 96, made strong magnets' net moments 14% too large on average, and gave moments to 13 of 22 that have no magnetic order. Its competing phases and elements may have used any of our builds. Put on one zero, their energies agreed within 0.13 meV per atom in nine of ten, but about one magnetic run in fifty ended in another state."}, "notes": ["The moments are spins alone, and a site's is that within a sphere whose radius is about 0.4 of its atom's shortest bond.", "A label such as Y2 counts that element's sites, in the structure's order.", "The values with spin–orbit coupling rest on a further run, with no atom moved and the spins started along c. All the others leave it out.", "Plain r²SCAN's moments in the antiferromagnetic metals that we tested were about right where the measured ones are large, but 1 to 2 μB too high where those are about 2 μB or less. Plain r²SCAN also gives moments, small or large, to many metals that have no magnetic order."], "caution": "Some of these results are doubtful; see the notes after them.", "values": {"magnetic_order": "antiferromagnetic", "kind_of_order_is_decided_in_this_method": true, "net_moment_μB_per_formula_unit": 0.0, "site_moments_μB": {"Y2": [0.11, -0.11], "Y3": [0.04, -0.04], "Y4": [0.14, -0.14], "Co": [1.3, -1.3]}, "with_spin_orbit": {"sizes_of_spin_moments_μB": {"Co": 1.3}}, "without_it_on_the_same_k_points": {"sizes_of_spin_moments_μB": {"Co": 1.3}}, "list_of_orders": [{"order": "the ground state's order (spins opposed in none of the Co–Co pairs at 3.93 Å, all at 4.81 Å, all at 5.10 Å and none at 8.82 Å)", "energy_meV_per_magnetic_atom": -43}, {"order": "spins opposed in none of the Co–Co pairs at 3.93 Å, all at 4.81 Å, all at 5.10 Å and all at 8.82 Å", "energy_meV_per_magnetic_atom": -35}, {"order": "spins opposed in none of the Co–Co pairs at 3.93 Å, all at 4.81 Å, none at 5.10 Å and half at 8.82 Å", "energy_meV_per_magnetic_atom": -23}, {"order": "spins opposed in none of the Co–Co pairs at 3.93 Å, half at 4.81 Å, half at 5.10 Å and half at 8.82 Å", "energy_meV_per_magnetic_atom": -17.8}, {"order": "parallel spins", "energy_meV_per_magnetic_atom": 0}, {"order": "spins opposed in all of the Co–Co pairs at 3.93 Å, half at 4.81 Å, half at 5.10 Å and all at 8.82 Å (1.0 μB on Co)", "energy_meV_per_magnetic_atom": 4.1}]}, "structure": {"cell": {"a": 8.224, "b": 3.945, "c": 19.448}, "sites": [["Y", "4c", 0.0114, 0.25, 0.0681], ["Y", "4c", 0.3594, 0.25, 0.9497], ["Y", "4c", 0.3547, 0.25, 0.1457], ["Y", "4c", 0.4631, 0.25, 0.7169], ["Co", "4c", 0.237, 0.25, 0.549], ["Te", "4c", 0.2377, 0.25, 0.3121]], "relaxed_in": "r²SCAN", "starting_structure": "a calculated one from the Alexandria database"}, "ground_state": {"method": "r²SCAN", "program": "dft", "energy_above_hull_meV_per_atom": 46}, "notes_on_the_results": {"notes": ["By their coarse meshes of k-points, the list's energies can be several meV off.", "Spins are parallel out to 3.95 Å, and opposed in all of the Co–Co pairs at 4.77 Å and in all at 5.12 Å. The spins form (001) layers 1.9 to 7.8 Å apart, two up and two down.", "This is the lowest state found from 11 collinear starts. The list's distances and energies, per Co, are from rougher runs with fewer k-points, on the structure relaxed from parallel spins. With the two compared states relaxed and with the full k-points, this state lies 45 meV per Co below parallel spins. The list leaves out further states, from +1.8 up."]}}